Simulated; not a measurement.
{"formula": "BaCaPd4In2", "space_group": "P-6m2", "property": "optical response and colour of a metal", "method": {"name": "r²SCAN", "program": "dft", "known_error": "In our tests on 21 metals, its reflectance near 633 nm missed the measured one by 4 percentage points in the median, but by 19 to 28 in copper, TiN and AuAl₂, and in an earlier test by 38 in VN."}, "notes": ["The spectrum is that of independent particles, without local fields or spin–orbit coupling. The free electrons' damping isn't calculated, but taken as 0.1 eV. The transitions between bands are smeared by 0.1 eV, and their lifetimes, which would smooth peaks and dips, are left out.", "A reflectance is a flat surface's at normal incidence, and the colour is that of its mirror reflection in daylight. They and ε are means over polarisations. The film is free-standing and has that mean ε, and the sunlight is AM1.5G. The sphere is far smaller than the wavelength, and a value for a range is a mean over photon energy.", "The lowest plasmon is taken as the first energy at which ε₁ rises through zero with an ε₂ under 2, or under 5 if that zero is sharp. The strongest peak of energy loss can lie far higher. Over 8 eV ε₁ often grazes zero, so the plasmon can be many eV wide, and another zero could have counted. Its energy hasn't been tested against measurement."], "values": {"unscreened_plasma_energy_of_free_electrons_eV": 5.16, "least_unscreened_plasma_energy_over_polarisations_eV": 3.27, "polarisation_of_plasmon_and_onset": "across c", "lowest_plasmon_eV": 9.19, "interband_onset_eV": null, "reflectance_percent": {"450 nm": 41, "550 nm": 52, "633 nm": 52, "650 nm": 54}, "permittivity_at_633_nm": {"ε1": -3.0, "ε2": 8.1}, "interband_ε2": {"0.5 eV": 80, "0.75 eV": 27, "1 eV": 13, "1.25 eV": 7.1, "1.5 eV": 5.2, "2 eV": 8.1, "3 eV": 6.8, "5 eV": 4.1}, "plasmonic_quality_−ε1/ε2_at_633_nm": 0.37, "colour_CIELAB": {"L*": 77, "a*": -3, "b*": 10, "C*": 10}, "sunlight_absorbed_by_an_opaque_piece_percent": 36, "daylight_through_a_10_nm_film_percent": 44, "width_of_hyperbolic_range_eV": 0.0, "absorption_of_a_small_sphere_in_water_um2_per_um3": {"400 to 700 nm": 31, "700 to 1350 nm": 6.3}, "mean_interband_ε2_from_800_to_2500_nm": 21}, "structure": {"cell": {"a": 4.616, "c": 10.115}, "sites": [["Ba", "1a", 0, 0, 0], ["Ca", "1d", "1/3", "2/3", 0.5], ["Pd", "2g", 0, 0, 0.3334], ["Pd", "2h", "1/3", "2/3", 0.2171], ["In", "2i", "2/3", "1/3", 0.2732]], "relaxed_in": "r²SCAN", "starting_structure": "a calculated one from the Open Quantum Materials Database"}, "ground_state": {"method": "r²SCAN", "program": "dft", "energy_above_hull_meV_per_atom": 26, "magnetic_order": "none"}, "notes_on_the_results": {"notes": ["The free electrons' plasma energy is 5.16 eV (5.9 across c and 3.3 along c). The plasmon is given for light polarised across c, where the crystal conducts best. That polarisation's ε₁ first rises through zero at 4.94 eV, but with an ε₂ of 3.7 that is too damped to count as a plasmon. With such a loss a zero counts only if its width is under a fifth of its energy, and this one's width is more than that energy. The lowest zero that is sharp, or has little loss, is the plasmon at 9.19 eV.", "Up to 8 eV, the mean ε₂ of the transitions between bands has a local peak of 8.8 at 2.2 eV. For light polarised across c, the ε₂ of the transitions between bands is already over 1 at 0.3 eV, the lowest energy that is looked at, so no onset is given. A clear window, in which it stays under 1 just above the plasmon, is looked for only where the plasmon lies under 5 eV.", "At 633 nm, by axis, ε is −5.7 + 7.1i across c and 2.4 + 10i along c. Depending on the polarisation, it reflects 59% across c and 38% along c, a contrast of 21 points.", "Between 0.5 and 5 eV, a small sphere of it in water absorbs with its most prominent peak at 4.20 eV, where its cross-section for each volume is 89 μm² per μm³ and ε is −2.1 + 3.7i for the polarisation that absorbs most. The sphere's plasmon needs ε₁ near −3.5 and a small ε₂.", "From 2.55 eV to 4.93 eV, ε₁ is negative for one polarisation and positive for another, and that is the widest of several such stretches. But to count as hyperbolic it has to be larger in size than ε₂ in both, and no such range is 0.05 eV wide. Within that stretch it comes nearest at 2.75 eV, where ε is −3.2 + 6.5i across c and 2.6 + 5.4i along c."]}, "run_times": {"this_property": ["r²SCAN single point with independent-particle optics (8 atoms, 500 k-points, 144 bands, k·p interpolation between the k-points): 1.8 min on 4 vCPUs (AMD EPYC)."]}}